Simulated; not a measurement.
{"formula": "CsNa2SbCl6", "space_group": "R3", "property": "electric field gradients and quadrupole couplings", "method": {"name": "r²SCAN+rVV10", "program": "dft", "known_error": "In our tests on 74 crystals, 83 quadrupole couplings of various elements lay typically 10% from the measured ones, and within 25% four times in five, though small ones can be far off."}, "notes": ["The gradients are for atoms at rest. Vzz is the tensor's principal value of largest size. A coupling is the size of eQVzz/h, for the isotope's tabulated quadrupole moment Q (Stone, IAEA, INDC(NDS)-0833, 2021). A site's number counts its element's sites in the structure's order.", "Spin–orbit coupling is left out, which can move the gradients at and beside Sb. In our tests it moved some heavy elements' by next to nothing, and Bi's in Bi₂Se₃ by over half.", "The remaining notes are on the crystal's structure and ground state.", "The gap of a halide in r²SCAN+rVV10 is typically 25 to 35% too narrow, by our tests.", "With spin–orbit coupling a gap in r²SCAN+rVV10 is usually too narrow, so it needn't be nearer the real one than the gap without."], "values": {"sites": {"Cs": {"Vzz_1e21_V_per_m2": 5.59, "asymmetry": 0.0, "isotope": "133Cs", "quadrupole_coupling_size_MHz": 0.464, "highest_NQR_line_MHz": 0.099}, "Na1": {"Vzz_1e21_V_per_m2": 0.24, "asymmetry": 0.0, "isotope": "23Na", "quadrupole_coupling_size_MHz": 0.593, "highest_NQR_line_MHz": 0.297}, "Na2": {"Vzz_1e21_V_per_m2": 0.053, "asymmetry": 0.0, "isotope": "23Na", "quadrupole_coupling_size_MHz": 0.132, "highest_NQR_line_MHz": 0.066}, "Sb": {"Vzz_1e21_V_per_m2": -4.53, "asymmetry": 0.0, "isotope": "121Sb", "quadrupole_coupling_size_MHz": 59.5, "highest_NQR_line_MHz": 17.8}, "Cl1": {"Vzz_1e21_V_per_m2": 8.19, "asymmetry": 0.35, "Vzz_axis": "towards a neighbouring Sb", "isotope": "35Cl", "quadrupole_coupling_size_MHz": 16.2, "highest_NQR_line_MHz": 8.25}, "Cl2": {"Vzz_1e21_V_per_m2": 12.2, "asymmetry": 0.17, "Vzz_axis": "towards a neighbouring Sb", "isotope": "35Cl", "quadrupole_coupling_size_MHz": 24.0, "highest_NQR_line_MHz": 12.1}}}, "structure": {"cell": {"a": 7.203, "c": 19.194}, "sites": [["Cs", "3a", 0, 0, 0], ["Na", "3a", 0, 0, 0.216], ["Na", "3a", 0, 0, 0.7435], ["Sb", "3a", 0, 0, 0.5476], ["Cl", "9b", -0.0078, 0.3301, 0.1452], ["Cl", "9b", 0.1326, 0.7784, 0.3022]], "relaxed_in": "r²SCAN+rVV10", "starting_structure": "a calculated one from the Alexandria database"}, "ground_state": {"method": "r²SCAN+rVV10", "program": "dft", "energy_above_hull_meV_per_atom": 55, "magnetic_order": "none"}, "notes_on_the_results": {"notes": ["By Löwdin's projections, Cl1's p orbital along the axis of Vzz holds 1.75 electrons, and the two across it 1.92 each on average; Cl2's p orbital along the axis of Vzz holds 1.67 electrons, and the two across it 1.91 each on average. These counts move charge from anions to cations, so they compare only between sites with like neighbours, and to about 0.03 electron. In our tests such counts followed large changes of a gradient, but not always those of about 10%."]}, "run_times": {"this_property": ["r²SCAN+rVV10 single point with electric field gradients (10 atoms, 5×5×5 k-mesh): 39 s on 4 vCPUs (Intel Xeon).", "r²SCAN+rVV10 single point (10 atoms, 5×5×5 k-mesh): 49 s on 4 vCPUs (Intel Xeon).", "Together these used 5.9 vCPU-minutes."]}}